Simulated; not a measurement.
{"material": "amorphous SiO₂/largely crystalline HfO₂ with an oxide layer of 75% In and 25% Ta", "family": "dipole layers between amorphous silica and largely crystalline hafnia", "design": {"dopant": "Ta", "codopant": "In", "share": 75}, "added_cations_1e14_per_cm2": {"In": 5.44, "Ta": 1.81}, "method": "Learned potentials made this structure. NEP89 quenched the two films, and PET-MAD relaxed them, and then, with every mass set to 25 u, melted the middle of the stack at 5000 K, held it at 3200 K for 4.5 ps, cooled it to 1400 K in 9 ps and then to 100 K, and relaxed it. r²SCAN at 500 eV (PAW, Γ point, dipole correction) then relaxed it for up to 12 steps, towards 0.12 eV/Å. Atoms tagged 0 stayed where the potentials put them, and those tagged 2 moved as one body. The undoped stacks' and crystalline oxides' values were calculated beforehand in the DFT code, with the same PAW files. A threshold shift is the vacuum step of a blank, which is the same stack with a layer of HfO₂, less this stack's.", "check_against_measurements": "This method missed its check: for six elements, differences between mean shifts were 0.32 V off, where 0.25 was allowed and predicting no change gives 0.44. That supports a large change's direction, and not its size. The other quantities are unchecked. No measured shift was compared for In.", "limits": "There is no silicon channel, gate metal or fixed charge, and the layer was put at the interface by hand. The potentials have no explicit long-range electrostatics. PET-MAD's energies favour large dipoles more than r²SCAN's do, so it probably exaggerates differences between layers. The slab's free faces can set its gap. The melt's height is fixed by an assumed volume for each oxide, which the added thickness mostly repeats.", "note": "This is one small glass. Its step scatters from glass to glass by 0.6 to 1.2 V, depending on the layer, so only the mean of many is a prediction. A state's shares are as the DFT code divides it among the atoms, and another division would give other shares.", "zero_of_the_shifts": "The blank only adds HfO₂ to HfO₂, which should shift nothing, yet its vacuum step lies 0.26 ± 0.05 V from that of the stack with no layer, for an unknown cause. So the zero of these shifts is unsure by about that much, and those from the blank were mostly more negative than the measured ones. This layer's mean shift is negative from the blank and positive from the stack with no layer, so the calculation doesn't show which way it moves a threshold.", "threshold_shift_of_all_cells_V": {"mean": -0.159, "standard_error": 0.066, "cells": 127, "mean_from_the_stack_with_no_layer": 0.106}, "r2SCAN": {"vacuum_step_hafnia_less_silica_eV": -1.71, "slab_gap_eV": 3.259, "highest_filled_state_shares": {"Si": 0.0, "O": 0.95, "Hf": 0.03, "In": 0.01, "Ta": 0.0}, "lowest_empty_state_shares": {"Si": 0.04, "O": 0.53, "Hf": 0.02, "In": 0.39, "Ta": 0.01}, "threshold_shift_V": -0.068, "largest_force_left_eV_per_angstrom": 0.091, "dopants": {"In": {"effective_coordination_number": 4.68, "oxygen_bond_angstrom": 2.107, "share_of_its_oxygens_on_Si": 0.42, "share_of_its_oxygens_on_Hf": 0.5}, "Ta": {"effective_coordination_number": 5.09, "oxygen_bond_angstrom": 1.942, "share_of_its_oxygens_on_Si": 0.09, "share_of_its_oxygens_on_Hf": 0.82}}, "Si_O_Si_bridges": 41, "oxygens_on_one_Si": 14, "O_O_bonds": 0}, "structure_from_the_learned_potentials": {"cell_angstrom": [10.5, 10.5, 29.0], "elements": "Si O O Si O O O O O O O O O O Si O O O O Si O Si O Si O O O Si O O Si O Si Si O O O O O Si O O Si Si Si Si Si O O O O O O Si Si O O O Si Si Si Si O O O O O O Si Si O O O O O Hf O O Hf Hf O O O Hf Hf O Hf O Hf O O Hf O O O O O O O O O O Hf Hf O Hf O Hf Hf Hf O O Hf O O O O O O O O Hf O O O O O O Hf O O Hf O Hf Hf O Hf O Hf Hf Hf O O O In O Ta O O In O O O In O Ta O In In O O O In O O O", "tags": "0110000011001011011111110101001001100110111010111110011011000011000001101222211212122212221112222212212111211111211122111211212112221111222121221111111111111111111111", "positions_angstrom": [[5.218, 5.362, 7.955], [2.435, 8.972, 12.392], [8.288, 3.765, 9.182], [4.324, 3.213, 6.066], [1.137, 1.319, 5.882], [6.629, 0.207, 6.085], [0.399, 10.289, 8.036], [4.559, 6.758, 7.396], [2.63, 4.981, 9.38], [4.678, 2.041, 12.271], [2.836, 3.386, 5.424], [2.194, 7.564, 6.612], [0.222, 8.252, 10.286], [7.838, 1.337, 8.202], [1.873, 3.532, 9.244], [9.558, 5.938, 10.134], [4.456, 1.588, 6.195], [8.962, 1.558, 10.572], [8.734, 9.243, 9.113], [6.984, 9.99, 15.058], [5.219, 5.461, 9.563], [4.678, 9.596, 9.356], [4.3, 10.235, 10.738], [6.467, 4.697, 14.568], [0.028, 6.51, 5.464], [9.762, 10.286, 12.342], [10.154, 7.907, 7.617], [9.689, 7.214, 11.118], [5.563, 3.87, 5.19], [4.366, 4.037, 7.489], [3.309, 2.965, 11.826], [4.326, 9.26, 6.244], [7.028, 4.199, 5.892], [9.57, 4.728, 9.063], [10.023, 7.079, 12.665], [3.38, 8.829, 8.608], [7.637, 2.713, 6.1], [6.035, 8.602, 9.501], [6.412, 3.798, 13.172], [1.472, 2.885, 6.161], [3.482, 6.937, 10.944], [8.018, 7.69, 11.101], [7.502, 8.947, 10.088], [0.607, 7.782, 6.294], [3.326, 7.616, 12.41], [0.201, 0.11, 6.415], [8.499, 0.588, 11.815], [7.527, 5.949, 14.154], [7.642, 9.114, 13.898], [5.586, 0.197, 14.547], [7.32, 10.131, 11.159], [1.792, 2.91, 7.752], [9.182, 0.542, 6.104], [3.809, 5.468, 10.384], [7.887, 2.259, 9.579], [9.522, 5.233, 7.513], [6.568, 2.552, 10.559], [2.61, 2.586, 10.375], [10.381, 8.952, 8.849], [7.81, 1.194, 6.6], [5.103, 0.162, 6.636], [3.623, 8.076, 7.183], [0.322, 3.825, 9.544], [8.067, 0.663, 15.511], [5.194, 0.178, 8.244], [0.514, 9.245, 5.58], [6.644, 5.122, 7.187], [0.252, 3.848, 5.688], [9.777, 5.136, 5.926], [6.328, 2.515, 12.185], [3.959, 4.44, 11.622], [8.309, 4.967, 5.204], [0.408, 1.55, 19.522], [5.419, 8.429, 21.985], [5.42, 5.71, 21.801], [1.922, 6.965, 23.382], [1.921, 5.711, 21.801], [3.497, 6.832, 19.492], [8.972, 5.869, 19.569], [5.417, 1.709, 23.374], [7.149, 10.264, 19.925], [3.667, 0.416, 23.739], [3.698, 9.671, 20.153], [7.168, 9.547, 22.271], [0.169, 4.302, 22.288], [1.916, 3.184, 21.992], [3.821, 8.403, 18.277], [7.166, 2.857, 23.808], [8.916, 1.709, 23.376], [8.919, 3.188, 21.995], [0.174, 1.304, 14.37], [3.16, 6.043, 15.304], [5.038, 4.572, 17.986], [7.168, 8.111, 23.804], [1.912, 0.461, 21.787], [8.923, 5.716, 21.807], [8.916, 0.462, 21.788], [1.921, 8.431, 21.984], [0.351, 6.72, 18.733], [0.167, 2.856, 23.81], [5.417, 0.458, 21.786], [5.754, 2.307, 18.737], [3.669, 4.299, 22.281], [1.853, 0.13, 19.692], [0.039, 4.485, 20.167], [5.365, 5.839, 19.59], [3.67, 8.113, 23.803], [0.321, 8.064, 17.18], [7.129, 3.76, 17.886], [10.481, 3.178, 18.459], [7.17, 4.67, 20.12], [1.09, 6.912, 15.772], [5.42, 6.963, 23.383], [5.042, 5.397, 14.848], [9.614, 10.077, 17.687], [3.376, 1.64, 19.578], [7.166, 0.415, 23.743], [3.672, 5.668, 23.756], [5.694, 7.792, 18.888], [0.275, 9.533, 15.489], [7.083, 5.877, 18.06], [3.67, 9.548, 22.267], [3.82, 4.393, 20.174], [4.659, 10.257, 17.805], [7.17, 5.668, 23.761], [1.896, 9.288, 18.11], [8.92, 8.434, 21.993], [0.137, 9.662, 20.212], [9.058, 0.369, 19.528], [5.419, 3.184, 21.989], [0.177, 5.669, 23.764], [1.916, 1.709, 23.375], [10.21, 4.374, 14.347], [5.295, 0.552, 19.583], [1.11, 3.153, 14.656], [8.531, 7.79, 19.248], [0.171, 9.55, 22.269], [0.164, 0.415, 23.744], [8.922, 6.966, 23.389], [7.397, 7.788, 17.653], [7.169, 4.302, 22.286], [1.951, 3.892, 18.364], [3.667, 2.857, 23.804], [0.174, 8.112, 23.803], [9.77, 6.319, 14.649], [8.558, 2.127, 18.565], [9.865, 0.635, 16.0], [0.258, 2.246, 16.645], [2.23, 2.887, 12.99], [1.871, 5.624, 19.666], [6.657, 9.129, 16.374], [9.024, 7.386, 16.419], [2.764, 6.566, 13.464], [4.281, 10.34, 12.762], [4.864, 8.164, 12.835], [3.756, 3.159, 18.431], [7.476, 1.498, 12.761], [6.848, 7.52, 12.994], [4.062, 0.489, 15.949], [3.682, 7.495, 16.581], [2.873, 0.245, 14.298], [6.994, 3.869, 15.889], [0.969, 10.001, 13.473], [9.094, 4.542, 17.99], [3.616, 2.258, 16.824], [2.336, 4.324, 15.628]]}, "structure_after_r2SCAN": {"cell_angstrom": [10.5, 10.5, 29.0], "elements": "Si O O Si O O O O O O O O O O Si O O O O Si O Si O Si O O O Si O O Si O Si Si O O O O O Si O O Si Si Si Si Si O O O O O O Si Si O O O Si Si Si Si O O O O O O Si Si O O O O O Hf O O Hf Hf O O O Hf Hf O Hf O Hf O O Hf O O O O O O O O O O Hf Hf O Hf O Hf Hf Hf O O Hf O O O O O O O O Hf O O O O O O Hf O O Hf O Hf Hf O Hf O Hf Hf Hf O O O In O Ta O O In O O O In O Ta O In In O O O In O O O", "tags": "0110000011001011011111110101001001100110111010111110011011000011000001101222211212122212221112222212212111211111211122111211212112221111222121221111111111111111111111", "positions_angstrom": [[5.218, 5.362, 7.955], [2.352, 8.99, 12.146], [8.254, 3.792, 9.166], [4.324, 3.213, 6.066], [1.137, 1.319, 5.882], [6.629, 0.207, 6.085], [0.399, 10.289, 8.036], [4.559, 6.758, 7.396], [2.601, 4.986, 9.322], [4.629, 2.05, 12.182], [2.836, 3.386, 5.424], [2.194, 7.564, 6.612], [0.224, 8.252, 10.268], [7.838, 1.337, 8.202], [1.841, 3.541, 9.224], [9.522, 5.953, 10.114], [4.456, 1.588, 6.195], [8.928, 1.615, 10.554], [8.733, 9.241, 9.074], [6.87, 10.047, 14.843], [5.222, 5.425, 9.559], [4.682, 9.579, 9.32], [4.311, 10.27, 10.671], [6.384, 4.726, 14.342], [0.028, 6.51, 5.464], [9.636, 10.197, 12.175], [10.154, 7.907, 7.617], [9.65, 7.244, 11.07], [5.563, 3.87, 5.19], [4.366, 4.037, 7.489], [3.278, 2.971, 11.756], [4.326, 9.26, 6.244], [7.028, 4.199, 5.892], [9.546, 4.735, 9.058], [10.017, 7.141, 12.607], [3.38, 8.829, 8.608], [7.637, 2.713, 6.1], [6.012, 8.554, 9.438], [6.367, 3.832, 12.964], [1.472, 2.885, 6.161], [3.479, 6.964, 10.783], [7.988, 7.716, 11.044], [7.475, 8.945, 10.008], [0.607, 7.782, 6.294], [3.233, 7.641, 12.226], [0.201, 0.11, 6.415], [8.409, 0.583, 11.714], [7.471, 5.956, 13.976], [7.502, 9.175, 13.669], [5.456, 0.242, 14.38], [7.231, 10.177, 11.002], [1.792, 2.91, 7.752], [9.182, 0.542, 6.104], [3.781, 5.463, 10.321], [7.857, 2.283, 9.54], [9.522, 5.233, 7.513], [6.496, 2.535, 10.448], [2.589, 2.582, 10.316], [10.381, 8.952, 8.849], [7.81, 1.194, 6.6], [5.103, 0.162, 6.636], [3.623, 8.076, 7.183], [0.295, 3.835, 9.546], [7.949, 0.711, 15.301], [5.194, 0.178, 8.244], [0.514, 9.245, 5.58], [6.644, 5.122, 7.187], [0.252, 3.848, 5.688], [9.777, 5.136, 5.926], [6.264, 2.503, 12.063], [3.882, 4.466, 11.585], [8.309, 4.967, 5.204], [0.259, 1.518, 19.276], [5.296, 8.371, 21.65], [5.297, 5.652, 21.465], [1.799, 6.907, 23.047], [1.798, 5.653, 21.465], [3.371, 6.769, 19.116], [8.855, 5.846, 19.249], [5.294, 1.651, 23.039], [7.025, 10.217, 19.607], [3.544, 0.358, 23.403], [3.567, 9.637, 19.835], [7.045, 9.489, 21.936], [0.046, 4.244, 21.953], [1.793, 3.126, 21.657], [3.722, 8.37, 17.978], [7.042, 2.799, 23.473], [8.793, 1.651, 23.041], [8.796, 3.13, 21.66], [0.065, 1.286, 14.111], [3.072, 6.093, 15.044], [4.927, 4.539, 17.66], [7.045, 8.053, 23.469], [1.789, 0.403, 21.452], [8.8, 5.658, 21.472], [8.792, 0.404, 21.452], [1.798, 8.373, 21.649], [0.228, 6.703, 18.48], [0.043, 2.798, 23.474], [5.294, 0.4, 21.451], [5.619, 2.276, 18.425], [3.546, 4.241, 21.946], [1.733, 0.117, 19.375], [-0.088, 4.445, 19.849], [5.253, 5.787, 19.272], [3.547, 8.055, 23.468], [0.196, 8.082, 16.95], [7.025, 3.709, 17.62], [10.354, 3.129, 18.188], [7.043, 4.58, 19.79], [1.041, 6.92, 15.602], [5.296, 6.905, 23.048], [4.964, 5.458, 14.564], [9.512, 10.025, 17.397], [3.255, 1.608, 19.237], [7.042, 0.357, 23.408], [3.549, 5.61, 23.42], [5.576, 7.744, 18.615], [0.131, 9.495, 15.226], [6.995, 5.852, 17.792], [3.547, 9.49, 21.932], [3.706, 4.35, 19.844], [4.608, 10.208, 17.546], [7.047, 5.61, 23.426], [1.818, 9.303, 17.769], [8.797, 8.376, 21.658], [0.036, 9.606, 19.874], [8.94, 0.309, 19.213], [5.296, 3.126, 21.654], [0.054, 5.611, 23.429], [1.792, 1.651, 23.04], [10.168, 4.341, 14.21], [5.182, 0.535, 19.289], [1.067, 3.125, 14.538], [8.435, 7.778, 18.957], [0.048, 9.492, 21.934], [0.041, 0.357, 23.409], [8.799, 6.908, 23.054], [7.27, 7.775, 17.391], [7.045, 4.244, 21.951], [1.825, 3.84, 18.073], [3.544, 2.799, 23.469], [0.051, 8.054, 23.468], [9.702, 6.28, 14.491], [8.446, 2.064, 18.228], [9.764, 0.629, 15.716], [0.236, 2.182, 16.412], [2.198, 2.839, 12.904], [1.75, 5.575, 19.342], [6.581, 9.151, 16.139], [8.921, 7.354, 16.196], [2.592, 6.579, 13.223], [4.19, 10.344, 12.648], [4.742, 8.163, 12.742], [3.638, 3.124, 18.083], [7.388, 1.483, 12.669], [6.72, 7.521, 12.872], [3.878, 0.372, 15.748], [3.697, 7.597, 16.214], [2.716, 0.169, 14.115], [6.87, 3.864, 15.642], [0.856, 9.915, 13.246], [8.985, 4.495, 17.685], [3.443, 2.202, 16.496], [2.287, 4.371, 15.436]]}, "run_times": ["melt and quench of 2 cells with the learned potential PET-MAD, 64 runs (166 atoms): 2,047 to 6,101 s each on 4 vCPUs (AMD EPYC, Intel Xeon).", "r²SCAN relaxation, 128 runs (166 atoms): 127 to 1,337 s each on 16 vCPUs (AMD EPYC, Intel Xeon).", "HSE06 single point, 4 runs (166 atoms): 655 to 1,292 s each on 16 vCPUs (AMD EPYC, Intel Xeon)."]}